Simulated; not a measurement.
{"formula": "CaZnAs", "space_group": "C2/m", "property": "effective masses", "method": {"name": "r²SCAN without spin–orbit coupling or phonons, as the bare bands' conductivity masses, averaged over each edge's carriers at 300 K", "program": "The DFT code and BoltzTraP2 26.3.1"}, "notes": ["A carrier's mass is the harmonic mean over directions.", "The distance to the next band is the least at one k-point, among the states within 0.1 eV of the edge.", "Coordinates of k are in the reciprocal axes of the conventional cell."], "caution": "Some of these results are doubtful; see the notes after them.", "values": {"electron_mass_mₑ": 0.65, "electron_masses_by_direction_mₑ": {"at 6° from the normal to the bc plane": 0.4, "at 6° from c": 0.56, "along b": 2.6}, "electron_density_of_states_mass_mₑ": 1.7, "effective_density_of_conduction_states_at_300_K_per_cm3": 5.4e+19, "conduction_bottom_at": "zone-boundary point k = (0, 0, 0.5)", "distance_to_the_next_conduction_band_eV": 0.5, "hole_mass_mₑ": 0.28, "hole_masses_by_direction_mₑ": {"at 2° from the normal to the bc plane": 0.14, "along b": 0.39, "at 2° from c": 0.9}, "hole_density_of_states_mass_mₑ": 0.57, "effective_density_of_valence_states_at_300_K_per_cm3": 1.1e+19, "valence_top_at": "near k = (1, 0.17, −0.5)", "distance_to_the_next_valence_band_eV": 1.9}, "structure": {"cell": {"a": 10.5, "b": 4.034, "c": 7.093, "beta": 122.91}, "sites": [["Ca", "4i", 0.0505, 0, 0.3161], ["Zn", "4i", 0.3558, 0, 0.938], ["As", "4i", 0.3092, 0, 0.2731]], "relaxed_in": "r²SCAN", "starting_structure": "a calculated one from the Alexandria database"}, "ground_state": {"method": "r²SCAN", "program": "dft", "energy_above_hull_meV_per_atom": 121, "magnetic_order": "none"}, "notes_on_the_results": {"notes": ["HSE06 puts the conduction bottom near k = (0.08, 0, −0.34), so the electrons' masses may differ from these.", "The gap of these bands, 0.12 eV, is well under HSE06's with spin–orbit coupling, 0.26, so a light band's mass is probably too light.", "The remaining notes are on the crystal's structure and ground state.", "In r²SCAN, a gap as narrow as this crystal's is often half the real one, or less."], "on_the_method": {"known_error": "These bands' gap is far from HSE06's, which our tests don't cover, and a light band's mass can then be off by a factor of two or more."}}, "run_times": {"this_property": ["r²SCAN single point with band energies, 2 runs (6 atoms, 192 k-points): 12 s (bands at 2 k-points) and 23 s (bands at 116 k-points) on 4 vCPUs (Intel Xeon).", "r²SCAN single point with band energies, 4 runs (6 atoms, 192 k-points): from 5 s (bands at 287 k-points) to 10 s (bands at 320 k-points) on 16 vCPUs, summing to 34 s.", "BoltzTraP2, band interpolation and Boltzmann transport (6 atoms, 2 bands, 615 irreducible k-points): 7 s on 4 vCPUs (AMD EPYC).", "Together these used 12 vCPU-minutes."]}}